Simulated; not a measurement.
{"material": "amorphous Ge₃₀Sn₆As₅Te₅₉", "family": "selector and phase-change alloys", "design": {"base": "Te", "second": "Sn", "second_percent": 6, "third": "As", "third_percent": 5, "fourth": "Ge", "fourth_percent": 30}, "nominal_atomic_percent": {"As": 5.0, "Ge": 30.0, "Sn": 6.0, "Te": 59.0}, "method": "One cell of this glass, which learned potentials quenched from the melt and DFT then relaxed. One cell's values scatter about the glass's. The melts were cooled under a load, which was chosen to bring six trial glasses near their measured densities. So fast a quench leaves more disorder than a real glass has, and the composition may really crystallise or unmix. The cells were relaxed in r²SCAN+rVV10 at one k-point, without spin, first by VASP and then more tightly by our DFT code, which moved this cell's atoms by up to 0.46 Å. The density, the neighbours, the spectrum and HSE06's levels are our DFT code's, of the cells as it left them. The moduli, the formation energy and any dielectric constant are VASP's, of the cells as VASP had left them. A cell counts as relaxed if no force is over 0.15 eV/Å. A learned potential proposes how the ions follow a strain or a field, and directions in which it slides are pinned. That can leave one cell's modulus a fifth too high. The moduli are Voigt's averages, an upper bound. Neighbours are counted within 0.4 Å of the sum of their covalent radii but not across four-membered rings, and their means are over the atoms. The mean bond length averages each kind of bond's median. The formation energy is from the elements' crystals and molecules, whose runs had their own cutoff and k-meshes, with no correction. The electrons' responses are plain r²SCAN's. The spectrum is our DFT code's, of independent electrons on a 2×2×2 mesh, with the empty bands raised by HSE06's shift. Tauc's line is fitted where α is 100,000 to 400,000 per cm. The index is at 1550 nm, from that spectrum alone. The index leaves out the defects' absorption, below the Tauc gap or under 0.25 eV in r²SCAN. A nearly gapless cell's index can be a fifth from the others'. In plain r²SCAN this cell's gap is 0.34 eV at Γ, but 0.07 eV on the spectrum's mesh, so a gap at Γ overstates its band gap.", "check_against_measurements": {"summary": "Against measurements on chalcogenide films and glasses, this method's mean error, and its root-mean-square error in a change, were: density 3% low and 4% (32 cases, and 1 with no value); Young's modulus 14% low and 20% (32 cases); index 7% high and 11% (18 cases); dielectric constant κ 4% high and 24% (8 cases, and 2 with no value); Tauc gap 22% low and 29% (27 cases). Over amorphous materials of all sorts, they were 1% high and 2% for 50 bond lengths, and 1% high and 13% for 53 coordination numbers. Between like materials the Tauc gap did no better than predicting no change. There were too few cases to judge dielectric constant κ. No formation energy or thermal conductivity was compared. The check didn't have our DFT code's relaxation, spectra and levels, so the errors with those are untested.", "properties": {"density": {"bar": "met", "least_change_taken_as_resolved": "10%"}, "Young's modulus": {"bar": "missed, with an error in a change of 20%, against a bar of 13% and 44% for predicting no change", "least_change_taken_as_resolved": "22%"}, "refractive index": {"bar": "missed, with an error in a change of 11%, against a bar of 3.5% and 22% for predicting no change", "least_change_taken_as_resolved": "13%"}, "mean bond length": {"bar": "missed, with an error in a change of 2.7% among films, against a bar of 2% and 22% for predicting no change", "least_change_taken_as_resolved": "4%"}, "mean coordination number": {"bar": "missed, with an error in a change of 13% (15% among films), against a bar of 10% and 69% for predicting no change", "least_change_taken_as_resolved": "17%"}}, "failed": {"Tauc gap, between like materials": "an error in a change of 29%, against a bar of 9% and 24% for predicting no change"}}, "atoms_in_the_cell": {"As": 4, "Ge": 30, "Sn": 6, "Te": 58}, "density_g_per_cm3": 5.59, "youngs_modulus_gpa": null, "mean_coordination": 2.796, "mean_bond_length_angstrom": 2.74, "formation_energy_ev_per_atom": 0.03, "refractive_index": 4.878, "bulk_modulus_gpa": null, "shear_modulus_gpa": null, "hse06_gap_between_levels_at_gamma_ev": 0.51, "failures": ["It gave no response to a field. As VASP had left it, its gap in r²SCAN is under 0.25 eV, which is too narrow for a finite field."], "structure_from_the_learned_potential": {"cubic_cell_side_angstrom": 14.563, "positions_angstrom": {"As": [[3.666, 13.063, 10.539], [11.199, 10.025, 14.135], [2.531, 1.437, 0.668], [8.909, 1.581, 0.998]], "Ge": [[11.925, 4.644, 11.388], [5.241, 10.026, 3.148], [6.561, 12.116, 12.235], [2.348, 12.571, 4.399], [7.28, 2.046, 5.464], [8.219, 7.269, 7.571], [9.387, 7.793, 10.592], [0.413, 3.173, 3.707], [12.284, 7.6, 7.095], [13.741, 9.158, 5.852], [8.344, 4.099, 12.292], [2.604, 2.442, 4.889], [7.737, 6.95, 4.091], [13.338, 12.858, 13.773], [12.031, 0.83, 1.688], [7.263, 12.225, 0.935], [5.492, 0.582, 7.895], [6.141, 4.837, 0.94], [11.435, 2.407, 4.808], [13.66, 0.037, 4.972], [1.337, 5.759, 12.597], [6.143, 10.29, 8.922], [12.74, 7.022, 10.796], [10.19, 0.739, 7.657], [9.702, 6.213, 0.745], [3.856, 10.945, 1.299], [11.175, 8.462, 3.681], [3.837, 3.805, 11.636], [13.599, 9.593, 0.354], [1.374, 7.307, 7.733]], "Sn": [[1.08, 8.904, 3.775], [4.595, 7.507, 6.157], [0.515, 1.675, 11.268], [9.684, 11.376, 7.37], [10.516, 13.418, 11.123], [5.002, 1.227, 2.04]], "Te": [[1.856, 6.436, 5.27], [9.144, 13.73, 14.493], [4.508, 3.757, 3.602], [6.809, 7.74, 10.029], [4.417, 12.629, 8.092], [7.504, 6.367, 13.672], [3.049, 3.244, 7.337], [9.54, 3.331, 6.3], [3.924, 5.937, 13.099], [6.475, 0.941, 10.462], [13.236, 7.671, 2.281], [3.951, 0.073, 4.669], [14.511, 4.196, 14.131], [3.253, 9.21, 14.048], [1.57, 4.364, 10.364], [5.361, 7.446, 2.861], [7.155, 11.755, 3.497], [7.967, 0.562, 3.259], [12.385, 2.572, 9.829], [1.003, 12.805, 10.55], [11.757, 10.685, 4.993], [12.475, 11.098, 12.015], [10.793, 3.784, 13.611], [0.134, 0.662, 2.619], [4.867, 13.12, 0.255], [1.376, 12.785, 13.377], [0.409, 12.712, 6.13], [3.652, 7.196, 8.974], [9.507, 1.643, 10.196], [11.913, 13.147, 8.561], [2.114, 7.498, 1.376], [6.608, 5.447, 6.335], [9.718, 5.268, 9.964], [3.416, 1.443, 12.732], [8.328, 11.465, 10.146], [0.296, 8.038, 12.062], [0.579, 9.79, 7.955], [4.437, 10.67, 11.365], [11.916, 3.49, 2.51], [7.364, 10.179, 13.96], [13.788, 5.779, 8.261], [7.835, 14.15, 6.77], [6.703, 2.352, 14.237], [12.396, 0.68, 13.396], [10.793, 7.731, 12.859], [7.245, 9.498, 6.371], [1.932, 1.04, 8.672], [3.663, 10.401, 5.232], [13.645, 2.296, 6.279], [12.598, 11.977, 1.542], [10.665, 6.509, 5.379], [8.275, 4.659, 2.66], [11.042, 9.111, 8.938], [1.484, 11.774, 2.016], [11.078, 14.345, 4.541], [9.235, 8.767, 2.037], [2.191, 3.906, 1.37], [5.934, 3.679, 10.095]]}}, "structure_relaxed_by_dft": {"cubic_cell_side_angstrom": 14.653, "positions_angstrom": {"As": [[3.531, 13.417, 10.393], [11.171, 9.947, 14.323], [2.515, 1.499, 0.723], [8.949, 1.671, 0.99]], "Ge": [[11.968, 4.668, 11.522], [5.233, 10.178, 3.11], [6.613, 12.333, 12.435], [2.422, 12.67, 4.312], [7.282, 1.989, 5.595], [8.188, 7.498, 7.851], [9.496, 7.837, 10.888], [0.284, 3.1, 3.789], [12.342, 7.624, 7.169], [13.835, 9.21, 5.89], [8.418, 4.14, 12.438], [2.523, 2.228, 4.971], [7.815, 6.813, 4.295], [13.409, 12.796, 13.809], [11.992, 1.28, 1.664], [7.46, 12.335, 0.982], [5.704, 0.501, 7.814], [6.224, 4.907, 1.03], [11.398, 2.491, 4.901], [13.578, 14.617, 4.796], [1.35, 5.662, 12.614], [5.916, 10.464, 8.951], [12.897, 7.021, 10.839], [10.395, 0.677, 7.657], [9.851, 6.164, 0.786], [3.978, 11.166, 1.195], [11.26, 8.522, 3.691], [3.905, 3.578, 11.67], [13.606, 9.604, 0.382], [1.351, 7.447, 7.825]], "Sn": [[1.047, 8.978, 3.803], [4.588, 7.616, 6.264], [0.365, 1.689, 11.378], [9.781, 11.341, 7.5], [10.691, 13.342, 11.17], [5.019, 1.41, 2.055]], "Te": [[1.81, 6.549, 5.357], [9.341, 13.91, 14.609], [4.336, 3.773, 3.747], [6.91, 8.075, 10.29], [4.284, 12.763, 7.964], [7.621, 6.441, 13.884], [3.111, 2.988, 7.408], [9.461, 3.406, 6.409], [3.914, 5.657, 13.254], [6.727, 0.465, 10.353], [13.327, 7.688, 2.334], [4.111, 14.645, 4.583], [14.494, 4.335, 14.266], [3.47, 9.375, 14.04], [1.646, 4.291, 10.386], [5.474, 7.573, 2.813], [7.283, 11.67, 3.532], [7.879, 0.662, 3.235], [12.429, 2.687, 9.814], [0.958, 12.781, 10.606], [11.826, 10.735, 5.034], [12.601, 10.969, 12.115], [10.811, 3.706, 13.747], [0.067, 0.702, 2.516], [5.098, 13.328, 0.274], [1.369, 12.848, 13.436], [0.453, 12.83, 5.962], [3.63, 7.235, 9.024], [9.688, 1.53, 10.178], [12.001, 13.196, 8.531], [2.807, 7.682, 1.526], [6.696, 5.585, 6.479], [9.768, 5.352, 10.1], [3.299, 1.313, 12.813], [7.943, 12.051, 9.963], [0.442, 7.996, 12.022], [0.531, 9.912, 8.041], [4.423, 11.07, 11.523], [12.088, 3.823, 2.761], [7.495, 10.312, 14.002], [13.923, 5.831, 8.409], [8.042, 14.189, 6.709], [6.769, 2.491, 14.309], [12.393, 0.384, 13.077], [10.985, 7.616, 13.115], [7.227, 9.634, 6.531], [1.744, 0.956, 8.805], [3.652, 10.479, 5.2], [13.604, 2.135, 6.313], [12.737, 12.009, 1.556], [10.667, 6.572, 5.369], [8.3, 4.637, 2.784], [11.112, 9.115, 9.093], [1.59, 11.936, 1.919], [10.918, 14.612, 4.045], [9.427, 8.816, 1.918], [2.029, 3.954, 1.484], [6.075, 3.324, 10.26]]}}, "structure_as_vasp_had_left_it": {"cubic_cell_side_angstrom": 14.652, "positions_angstrom": {"As": [[3.626, 13.233, 10.489], [11.105, 9.963, 14.431], [2.506, 1.47, 0.698], [8.946, 1.591, 0.941]], "Ge": [[11.977, 4.707, 11.534], [5.28, 10.047, 3.151], [6.518, 12.172, 12.447], [2.456, 12.624, 4.422], [7.25, 1.983, 5.575], [8.247, 7.429, 7.771], [9.521, 7.904, 10.818], [0.273, 3.105, 3.767], [12.513, 7.69, 7.127], [13.964, 9.407, 5.926], [8.397, 4.1, 12.354], [2.503, 2.211, 4.955], [7.882, 6.843, 4.123], [13.366, 12.842, 13.821], [11.977, 1.239, 1.665], [7.391, 12.28, 0.985], [5.661, 0.521, 7.874], [6.192, 4.839, 0.957], [11.39, 2.522, 4.868], [13.551, 14.611, 4.845], [1.357, 5.733, 12.576], [5.978, 10.437, 8.908], [12.878, 7.082, 10.85], [10.357, 0.73, 7.651], [9.852, 6.069, 0.686], [3.951, 11.059, 1.289], [11.262, 8.578, 3.776], [3.9, 3.63, 11.689], [13.57, 9.656, 0.405], [1.428, 7.447, 7.835]], "Sn": [[1.161, 8.992, 3.825], [4.609, 7.541, 6.158], [0.389, 1.733, 11.368], [9.822, 11.365, 7.552], [10.681, 13.405, 11.189], [5.007, 1.342, 2.01]], "Te": [[1.82, 6.522, 5.358], [9.286, 13.814, 14.561], [4.323, 3.732, 3.678], [6.929, 8.048, 10.228], [4.299, 12.757, 7.994], [7.599, 6.389, 13.806], [3.057, 3.067, 7.372], [9.417, 3.443, 6.343], [3.926, 5.789, 13.169], [6.736, 0.475, 10.404], [13.363, 7.825, 2.437], [4.124, 14.634, 4.589], [14.52, 4.335, 14.198], [3.129, 9.361, 14.154], [1.66, 4.315, 10.369], [5.535, 7.456, 2.861], [7.233, 11.697, 3.554], [7.851, 0.639, 3.202], [12.442, 2.718, 9.835], [1.001, 12.787, 10.634], [11.856, 10.814, 5.069], [12.548, 11.033, 12.136], [10.79, 3.709, 13.752], [0.043, 0.68, 2.537], [5.008, 13.239, 0.262], [1.336, 12.899, 13.445], [0.508, 12.899, 6.075], [3.732, 7.174, 8.966], [9.629, 1.571, 10.178], [12.0, 13.273, 8.529], [2.356, 7.6, 1.474], [6.734, 5.566, 6.347], [9.79, 5.392, 10.079], [3.327, 1.343, 12.808], [7.969, 12.032, 10.012], [0.441, 8.074, 11.993], [0.706, 9.953, 8.086], [4.392, 10.838, 11.451], [12.102, 3.83, 2.713], [7.362, 10.184, 14.084], [13.976, 5.87, 8.427], [7.996, 14.206, 6.732], [6.767, 2.404, 14.253], [12.382, 0.458, 13.11], [10.948, 7.678, 13.093], [7.27, 9.593, 6.485], [1.835, 0.983, 8.841], [3.74, 10.426, 5.296], [13.598, 2.21, 6.29], [12.704, 12.064, 1.577], [10.741, 6.649, 5.499], [8.311, 4.583, 2.652], [11.241, 9.152, 9.083], [1.565, 11.857, 2.066], [10.864, 14.641, 4.087], [9.454, 8.852, 1.965], [2.053, 3.943, 1.446], [6.057, 3.335, 10.248]]}}, "notes_on_the_results": {"why_null": "Values of youngs_modulus_gpa, bulk_modulus_gpa and shear_modulus_gpa that aren't known to be sound are left out."}, "run_times": ["melt and quench on a learned NEP in LAMMPS, and an anneal on PET-MAD-S 1.6, 6 runs (98 to 102 atoms): 626 to 1,014 s each on 4 vCPUs (Intel Xeon).", "r²SCAN+rVV10 relaxation in our DFT code, 5 runs (98 to 102 atoms): 110 to 338 s each on 8 vCPUs (AMD EPYC, Intel Xeon).", "r²SCAN optical spectrum and HSE06 levels in our DFT code, 5 runs (98 to 102 atoms): 164 to 427 s each on 16 vCPUs (AMD EPYC, Intel Xeon)."]}